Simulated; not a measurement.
{"formula": "Sc6As3P2S", "space_group": "C2/m", "property": "relaxed structure and formation energy", "method": {"name": "r²SCAN", "program": "dft", "known_error": "On compounds other than oxides and halides in our tests, it missed measured formation enthalpies by 0.06 eV per atom and volumes by 1.6% on average. Its competing phases and elements may have used any of our builds. Put on one zero, their energies agreed within 0.13 meV per atom in nine of ten, but about one magnetic run in fifty ended in another state."}, "notes": ["A learned potential took the relaxation's first steps, and DFT finished it. No distortion of lower symmetry was looked for, except any that an order of spins or orbitals brings, so the crystal may be unstable against one.", "The hull is built from a list of measured and predicted phases of these elements, in the same method. Most of those were relaxed by a learned potential and then loosely by DFT, which in a few left the potential's cell as it was.", "In our tests the cohesive energies of 22 transition metals missed by 0.4 eV per atom on average, and a compound carries its elements' errors in proportion.", "The states at the Fermi level are averaged over about 0.1 eV.", "A label such as Sc1 counts that element's sites, in the structure's order.", "The formation energy is relative to hcp Sc (ferromagnetic in r²SCAN, unlike the real metal; the moments lower that metal by about 40 meV per Sc atom), black As (not its usual form), black P (measured enthalpies usually start from red P or else from white P, which lies higher) and orthorhombic S₈.", "Our list of phases has no other structure of this formula, so none was compared."], "structure": {"cell": {"a": 16.575, "b": 3.803, "c": 7.615, "beta": 103.27}, "sites": [["Sc", "4i", 0.167, 0, 0.5891], ["Sc", "4i", 0.1687, 0, 0.0791], ["Sc", "4i", 0.4979, 0, 0.2483], ["As", "2a", 0, 0, 0], ["As", "4i", 0.3346, 0, 0.666], ["P", "4i", 0.334, 0, 0.1681], ["S", "2c", 0, 0, 0.5]], "relaxed_in": "r²SCAN", "before_relaxation": {"source": "a calculated one from the Alexandria database", "space_group": "C2/m", "cell": {"a": 16.585, "b": 3.805, "c": 7.626, "beta": 103.31}, "sites": [["Sc", "4i", 0.1664, 0, 0.5896], ["Sc", "4i", 0.1688, 0, 0.0781], ["Sc", "4i", 0.4977, 0, 0.2496], ["As", "2a", 0, 0, 0], ["As", "4i", 0.3344, 0, 0.6662], ["P", "4i", 0.3338, 0, 0.1679], ["S", "2c", 0, 0, 0.5]]}}, "values": {"formation_energy_eV_per_atom": -1.741, "energy_above_hull_meV_per_atom": 7, "cohesive_energy_eV_per_atom": 5.28, "band_gap_eV": 0.0, "states_at_fermi_level_per_eV_per_atom": 0.17, "unenhanced_sommerfeld_coefficient_mJ_per_K2_per_mol_of_atoms": 0.41, "density_g_per_cm3": 4.18, "volume_Å3_per_atom": 19.47, "magnetic_order": "none", "dimensions_of_bonding": 3, "is_polar": false, "nearest_neighbours_Å": {"Sc–P": 2.64, "Sc–As": 2.69, "Sc–S": 2.69}, "neighbours": {"Sc1": "2 P at 2.66 Å, 1 S at 2.70 Å and 3 As (1 at 2.70 and 2 at 2.71 Å) [ScP₂SAs₃ octahedron]", "Sc2": "3 P at 2.67 Å and 3 As (1 at 2.72 and 2 at 2.73 Å) [ScP₃As₃ octahedron]", "Sc3": "1 P at 2.64 Å, 3 As (2 at 2.69 and 1 at 2.70 Å) and 2 S at 2.69 Å [ScPAs₃S₂ octahedron]", "As1 and As2": "6 Sc at 2.69 to 2.73 Å", "P": "6 Sc (1 at 2.64, 2 at 2.66 and 3 at 2.67 Å)", "S": "6 Sc (4 at 2.69 and 2 at 2.70 Å)"}, "shortest_distances_of_other_pairs_Å": {"Sc–Sc": 3.72}, "lowest_mixture_of_other_formulas": [{"formula": "Sc6As5S", "space_group": "C2/m", "share_of_atoms": 0.5, "formation_energy_eV_per_atom": -1.706, "structure_is_from": "Alexandria"}, {"formula": "Sc5P4S", "space_group": "I4/m", "share_of_atoms": 0.417, "formation_energy_eV_per_atom": -1.831, "structure_is_from": "Alexandria"}, {"formula": "ScAs", "space_group": "Fm-3m", "share_of_atoms": 0.083, "formation_energy_eV_per_atom": -1.593, "structure_is_from": "the Materials Project"}], "energy_above_that_mixture_meV_per_atom": 7}, "notes_on_the_results": {"notes": ["Through its 3 As, 2 P and 1 S, Sc1 shares edges with 12 Sc, and corners with 6 Sc (Sc–P/S/As–Sc 178 to 180°). Through its 3 As and 3 P, Sc2 shares edges with 12 Sc, and corners with 6 Sc (Sc–P/As–Sc 178 to 180°). Through its 3 As, 1 P and 2 S, Sc3 shares edges with 12 Sc, and corners with 6 Sc (Sc–P/As/S–Sc 179 to 180°).", "No lower state came from starting with parallel spins."]}, "run_times": {"relaxation_and_ground_state": ["The learned potential PET-MAD, first guess at the structure, which DFT may not use (12 atoms): 12 s on 4 vCPUs (AMD EPYC).", "r²SCAN single point, 2 runs (12 atoms): 12 s (162 k-points, light settings) and 14 s (36 k-points, spin-polarised) on 4 vCPUs (AMD EPYC).", "r²SCAN single point, 3 runs (12 atoms): from 10 s (162 k-points, spin-polarised, light settings) to 16 s (450 k-points) on 16 vCPUs (AMD EPYC), summing to 36 s.", "r²SCAN relaxation (12 atoms, 200 k-points, 5 steps): 13 s on 16 vCPUs (AMD EPYC).", "r²SCAN single point with band energies (12 atoms, 200 k-points, bands at 282 k-points): 16 s on 16 vCPUs (AMD EPYC).", "Together these used 20 vCPU-minutes."]}}